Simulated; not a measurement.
{"formula": "VW2B2", "space_group": "P4/mbm", "property": "orbital make-up of the electronic states", "method": {"name": "r²SCAN, with Löwdin's projections of the states", "program": "our DFT code", "known_error": "In our tests on 61 crystals, our DFT code and VASP agreed within 0.05 eV on a centre and 1 point on a share nine times in ten, but another choice of orbitals often changes a share by 10 to 60% of itself, and typically moves a centre by 0.1 eV, or by 0.3 for an early metal's d and 0.7 for a metal's p."}, "notes": ["Our DFT code projects the states on free atoms' orbitals, made orthogonal by Löwdin's method, and our own script averages over energy, so counts and shares are approximate.", "A shell's centre is the mean energy of the middle 80% of its filled states, over all its element's atoms, and its marks are the means around their 10% and 90% points. Its count includes its share of the bonds, so a formally empty shell has one too.", "Energies are from the Fermi level, and states are counted down to −17 eV. A shell may have gaps between its marks, so its centre is a mean and needn't be a level. Weight in a distant band can pull a mark far out, and the centre too.", "Densities of states are of both spins, and are converged to about 5%, except beside narrow peaks and in dips. Those at the Fermi level are averaged over about 0.1 eV, so beside a steep edge they take in its tail.", "The rest of the states lies in shells that aren't named, such as most elements' outer s, or in no orbital, as between the atoms. Most metals' empty p shells aren't projected on, so their neighbours' counts and shares take in part of that weight.", "These states are calculated without spin–orbit coupling, which would split W 5d."], "values": {"filled_shells": {"V 3d": {"electrons_per_atom": 3.9, "centre_eV": -2.65, "lower_mark_eV": -5.7, "upper_mark_eV": -0.4}, "W 5d": {"electrons_per_atom": 4.9, "centre_eV": -4.04, "lower_mark_eV": -7.8, "upper_mark_eV": -1.5}, "B 2p": {"electrons_per_atom": 2.6, "centre_eV": -5.14, "lower_mark_eV": -8.8, "upper_mark_eV": -2.6}}, "states_at_the_fermi_level_per_eV_per_atom": 0.41, "mean_states_per_eV_per_atom_in_ranges_from_the_fermi_level": {"−1.5 to 0 eV": 0.28, "−0.3 to 0 eV": 0.45, "0 to 0.3 eV": 0.41, "0 to 1.5 eV": 0.55}, "shares_at_the_fermi_level_percent": {"V 3d": 49, "W 5d": 40, "B 2p": 8, "the rest": 3}, "states_at_the_fermi_level_per_eV_per_atom_of_its_element": {"V 3d": 1.01, "W 5d": 0.41, "B 2p": 0.08}}, "structure": {"cell": {"a": 5.872, "c": 3.135}, "sites": [["V", "2a", 0, 0, 0], ["W", "4h", 0.1777, 0.6777, 0.5], ["B", "4g", 0.3857, 0.8857, 0]], "relaxed_in": "r²SCAN", "starting_structure": "a calculated one from the Open Quantum Materials Database"}, "ground_state": {"method": "r²SCAN", "program": "our DFT code", "energy_above_hull_meV_per_atom": 0, "magnetic_order": "none"}, "notes_on_the_results": {"notes": ["Within 1.5 eV of the Fermi level the density of states, per eV and atom and averaged over about 0.1 eV, is highest (0.69) at +1.10 eV. Within 1.5 eV of the Fermi level it is lowest (0.20) at −0.65 eV."]}, "run_times": {"this_property": ["Our DFT code, r²SCAN single point with density of states (10 atoms, 396 k-points, 2,541-point k-mesh for the density of states): 12 s on 16 vCPUs (AMD EPYC)."]}}